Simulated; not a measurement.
{"material": "amorphous Ta₈₉Al₁₁ oxide", "family": "optical oxide films and glasses", "design": {"base": "Ta", "second": "Al", "second_percent": 11, "third": null, "third_percent": 0, "fourth": null, "fourth_percent": 0}, "nominal_atomic_percent": {"Al": 3.24, "O": 70.5, "Ta": 26.25}, "method": "One cell of this glass, which learned potentials quenched from the melt and DFT then relaxed. One cell's values scatter about the glass's. Springs kept the hot anions from pairing. So fast a quench leaves more disorder than a real glass has, and the composition may really crystallise or unmix. VASP then calculated the cells in r²SCAN+rVV10 at one k-point, without spin. A cell counts as relaxed if no force is over 0.15 eV/Å. A learned potential proposes how the ions follow a strain or a field, and directions in which it slides are pinned. That can leave one cell's modulus a fifth too high. The moduli are Voigt's averages, an upper bound. Neighbours are counted within 1.32 times the cation's usual distance to its three nearest anions, and their means are over the cations. The mean bond length averages each kind of bond's median. The formation energy is from the elements' crystals and molecules, whose runs had their own cutoff and k-meshes, with no correction. The electrons' responses are plain r²SCAN's. The spectrum is of independent electrons on a finer mesh, with the empty bands raised by HSE06's shift. Tauc's line is fitted where α is 30,000 to 200,000 per cm, and no gap is given where it ends well below the cells' lowest transitions. The index is at 633 nm, from ε∞ in a finite field, with that spectrum's dispersion.", "check_against_measurements": {"summary": "Against measurements on dense films and bulk glasses of oxides and oxynitrides, this method's mean error, and its root-mean-square error in a change, were: density 1% low and 5% (45 cases); Young's modulus 18% low and 21% (29 cases); index 1% high and 3% (34 cases); dielectric constant κ 3% low and 37% (76 cases); Tauc gap 13% low and 23% (31 cases, and 1 with no value). Over amorphous materials of all sorts, they were 1% high and 2% for 50 bond lengths, and 1% high and 13% for 53 coordination numbers. No formation energy or thermal conductivity was compared.", "properties": {"density": {"bar": "met", "least_change_taken_as_resolved": "12%"}, "Young's modulus": {"bar": "missed, with an error in a change of 21% (23% among films), against a bar of 11% and 64% for predicting no change", "least_change_taken_as_resolved": "26%"}, "refractive index": {"bar": "missed, with an error in a change of 4.1% among films, against a bar of 3.5% and 19% for predicting no change", "least_change_taken_as_resolved": "7%"}, "dielectric constant κ": {"bar": "missed, with an error in a change of 37% (45% among films), against a bar of 15% and 90% for predicting no change", "least_change_taken_as_resolved": "57%"}, "Tauc gap": {"bar": "missed, with an error in a change of 23%, against a bar of 9% and 39% for predicting no change", "least_change_taken_as_resolved": "26%"}, "mean bond length": {"bar": "missed, with an error in a change of 2.7% among films, against a bar of 2% and 22% for predicting no change", "least_change_taken_as_resolved": "4%"}, "mean coordination number": {"bar": "missed, with an error in a change of 13% (15% among films), against a bar of 10% and 69% for predicting no change", "least_change_taken_as_resolved": "17%"}}}, "atoms_in_the_cell": {"Al": 4, "O": 71, "Ta": 26}, "density_g_per_cm3": 6.775, "youngs_modulus_gpa": 78.06, "mean_coordination": 5.333, "mean_bond_length_angstrom": 1.93, "formation_energy_ev_per_atom": -3.016, "static_dielectric_constant": 16.038, "refractive_index": 2.005, "tauc_gap_ev": 4.732, "bulk_modulus_gpa": 66.951, "shear_modulus_gpa": 29.893, "electronic_dielectric_constant": 3.864, "hse06_gap_between_levels_at_gamma_ev": 4.621, "failures": [], "structure_from_the_learned_potential": {"cubic_cell_side_angstrom": 11.39, "positions_angstrom": {"Al": [[2.503, 8.191, 3.237], [0.922, 7.691, 7.477], [9.983, 9.832, 6.805], [6.266, 6.128, 9.417]], "O": [[6.284, 1.262, 3.349], [5.252, 10.275, 8.479], [2.453, 2.674, 4.451], [4.721, 2.051, 1.499], [9.405, 6.496, 4.178], [1.84, 4.409, 9.142], [4.287, 1.193, 5.499], [0.212, 5.434, 11.106], [10.869, 0.16, 7.34], [10.934, 0.174, 2.807], [1.657, 9.752, 3.626], [1.302, 10.586, 9.889], [6.258, 1.572, 7.316], [2.192, 1.295, 8.186], [2.154, 4.304, 2.291], [9.903, 11.327, 10.981], [6.668, 4.311, 5.854], [7.63, 7.093, 2.029], [2.397, 7.322, 8.384], [0.164, 9.83, 0.995], [6.632, 7.147, 5.037], [10.749, 3.612, 2.054], [8.258, 1.103, 8.923], [9.365, 2.716, 6.842], [4.685, 3.781, 3.734], [3.993, 3.21, 7.119], [4.75, 6.086, 1.74], [0.643, 7.172, 5.852], [2.849, 2.076, 10.738], [5.406, 5.059, 8.364], [7.857, 6.658, 9.012], [0.38, 4.701, 4.291], [0.981, 7.907, 10.676], [9.409, 8.166, 7.208], [8.923, 5.516, 6.488], [0.403, 2.819, 11.041], [1.441, 1.85, 1.959], [7.36, 4.893, 3.264], [11.322, 6.645, 8.504], [3.101, 6.166, 10.908], [9.187, 9.379, 2.585], [3.475, 8.878, 10.433], [7.359, 3.57, 8.652], [2.904, 10.924, 0.6], [0.782, 7.407, 3.017], [5.713, 8.634, 0.949], [8.901, 5.252, 0.609], [4.845, 8.071, 6.854], [7.613, 10.083, 9.121], [1.557, 0.399, 5.882], [9.221, 2.809, 10.812], [9.775, 4.715, 9.061], [8.513, 0.878, 1.75], [11.234, 1.919, 4.597], [8.46, 10.758, 6.699], [6.998, 3.433, 1.141], [10.714, 10.004, 5.164], [1.1, 3.097, 6.65], [6.565, 0.739, 11.273], [5.944, 10.383, 6.017], [3.381, 0.585, 2.999], [2.768, 9.858, 7.595], [0.231, 9.303, 7.59], [2.894, 8.257, 1.417], [8.043, 9.945, 0.523], [5.211, 7.529, 9.624], [6.181, 5.941, 11.199], [3.975, 8.828, 4.17], [3.015, 6.515, 3.929], [11.103, 2.289, 8.652], [6.574, 9.433, 3.58]], "Ta": [[0.566, 11.002, 4.314], [4.511, 1.804, 3.761], [4.177, 8.792, 8.46], [9.394, 6.475, 8.017], [10.441, 4.065, 0.261], [1.304, 10.861, 8.081], [6.866, 11.167, 7.532], [2.74, 2.089, 6.306], [1.753, 9.388, 0.123], [9.894, 10.73, 1.48], [4.454, 7.491, 0.138], [3.019, 1.273, 1.085], [7.222, 5.344, 1.32], [5.502, 8.798, 5.133], [1.47, 2.672, 9.539], [10.985, 1.937, 6.582], [9.124, 2.966, 8.901], [0.796, 3.1, 3.275], [6.824, 1.643, 1.527], [11.292, 6.504, 4.315], [8.103, 11.292, 10.4], [7.746, 5.7, 4.91], [1.525, 6.24, 9.905], [7.36, 8.895, 2.006], [3.665, 5.147, 2.929], [5.923, 3.545, 7.378]]}}, "structure_relaxed_by_dft": {"cubic_cell_side_angstrom": 11.339, "positions_angstrom": {"Al": [[2.514, 8.135, 3.216], [0.976, 7.634, 7.434], [9.935, 9.768, 6.784], [6.247, 6.084, 9.383]], "O": [[6.243, 1.2, 3.313], [5.21, 10.283, 8.449], [2.389, 2.628, 4.387], [4.672, 2.117, 1.516], [9.413, 6.494, 4.201], [1.842, 4.428, 9.078], [4.209, 1.13, 5.485], [0.235, 5.469, 11.102], [10.791, 0.127, 7.333], [10.859, 0.195, 2.782], [1.664, 9.687, 3.622], [1.339, 10.533, 9.851], [6.181, 1.615, 7.288], [2.139, 1.29, 8.106], [2.172, 4.216, 2.227], [9.894, 11.24, 10.867], [6.619, 4.369, 5.878], [7.574, 7.054, 2.14], [2.443, 7.318, 8.371], [0.243, 9.823, 1.011], [6.67, 7.145, 5.034], [10.65, 3.623, 1.961], [8.152, 1.112, 8.872], [9.254, 2.688, 6.8], [4.652, 3.733, 3.806], [3.914, 3.241, 7.026], [4.843, 5.998, 1.796], [0.731, 7.153, 5.798], [2.828, 2.089, 10.629], [5.29, 5.036, 8.398], [7.846, 6.584, 9.002], [0.406, 4.679, 4.208], [0.997, 7.912, 10.62], [9.372, 8.098, 7.214], [8.964, 5.43, 6.511], [0.365, 2.861, 10.937], [1.366, 1.816, 1.849], [7.375, 4.817, 3.304], [11.336, 6.562, 8.453], [3.13, 6.125, 10.921], [9.222, 9.298, 2.556], [3.514, 8.841, 10.39], [7.318, 3.636, 8.609], [2.991, 10.899, 0.555], [0.796, 7.383, 2.923], [5.733, 8.606, 0.968], [8.788, 5.272, 0.614], [4.885, 8.026, 6.844], [7.556, 10.049, 9.114], [1.482, 0.397, 5.847], [9.11, 2.721, 10.775], [9.763, 4.672, 9.254], [8.485, 0.872, 1.653], [11.138, 1.924, 4.548], [8.403, 10.685, 6.69], [6.929, 3.438, 1.13], [10.638, 9.937, 5.129], [1.026, 3.096, 6.614], [6.459, 0.719, 11.227], [5.888, 10.375, 6.0], [3.305, 0.58, 2.952], [2.771, 9.822, 7.518], [0.234, 9.223, 7.563], [2.944, 8.217, 1.416], [8.043, 9.879, 0.513], [5.242, 7.522, 9.574], [6.125, 5.956, 11.156], [3.982, 8.74, 4.156], [2.97, 6.437, 3.909], [10.999, 2.279, 8.583], [6.578, 9.448, 3.593]], "Ta": [[0.546, 10.94, 4.275], [4.469, 1.755, 3.752], [4.16, 8.754, 8.425], [9.4, 6.415, 8.027], [10.305, 4.112, 0.145], [1.292, 10.792, 8.04], [6.812, 11.15, 7.526], [2.673, 2.088, 6.234], [1.831, 9.36, 0.134], [9.889, 10.666, 1.422], [4.513, 7.438, 0.139], [3.002, 1.309, 1.042], [7.116, 5.332, 1.389], [5.508, 8.764, 5.127], [1.44, 2.688, 9.452], [10.882, 1.902, 6.535], [9.036, 2.937, 8.86], [0.724, 3.077, 3.165], [6.781, 1.636, 1.513], [11.304, 6.491, 4.263], [8.052, 11.26, 10.394], [7.772, 5.68, 4.918], [1.552, 6.223, 9.907], [7.372, 8.865, 2.043], [3.659, 5.068, 2.927], [5.834, 3.57, 7.355]]}}, "run_times": ["melt and quench on the learned potential PET-MAD-S 1.6 (with VASP's single points, to correct its pressure), 6 runs (101 to 102 atoms): 6,941 to 7,999 s each on 4 vCPUs (AMD EPYC).", "r²SCAN+rVV10 relaxation in VASP, 6 runs (101 to 102 atoms): 764 to 1,691 s each on 16 vCPUs (AMD EPYC, Intel Xeon).", "r²SCAN response to a field in VASP, 4 runs (101 to 102 atoms): 1,306 to 3,380 s each on 16 vCPUs (AMD EPYC, Intel Xeon).", "r²SCAN+rVV10 force constants in VASP, 4 runs (101 to 102 atoms): 680 to 914 s each on 16 vCPUs (AMD EPYC, Intel Xeon).", "r²SCAN+rVV10 elastic constants in VASP, 6 runs (101 to 102 atoms): 897 to 1,923 s each on 16 vCPUs (AMD EPYC, Intel Xeon).", "HSE06 levels in VASP, 4 runs (101 to 102 atoms): 359 to 439 s each on 16 vCPUs (AMD EPYC, Intel Xeon).", "r²SCAN optical spectrum in VASP, 4 runs (101 to 102 atoms): 506 to 879 s each on 16 vCPUs (AMD EPYC, Intel Xeon)."]}